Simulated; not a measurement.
{"formula": "SnGe7Te8", "space_group": "R3m", "property": "barrier to an ion's migration", "of": {"ion": "Sn", "charge": 2, "mechanism": "vacancy", "path": "the easiest"}, "method": {"name": "r²SCAN+rVV10 in a supercell, on paths from nudged elastic bands in the learned potential PET-OMat", "program": "The DFT code, with UPET 0.3.1 and ASE 3.30 for the paths", "known_error": "For doubly charged ions in crystals without moments we have compared only four barriers with measurements, which plain r²SCAN missed by 0.1 to 0.3 eV, three of them too low."}, "notes": ["Within one search, any second potential only recalculates the energies, with no atom moved, and its figures aren't given here.", "The values leave out spin–orbit coupling."], "caution": "The crystal's structure or ground state is in some doubt; see the notes after the results.", "values": {"barrier_eV": null}, "structure": {"cell": {"a": 8.415, "c": 21.837}, "sites": [["Sn", "3a", 0, 0, 0], ["Ge", "3a", 0, 0, 0.4979], ["Ge", "9b", 0.1672, 0.8328, 0.3267], ["Ge", "9b", 0.1662, 0.8338, 0.8279], ["Te", "3a", 0, 0, 0.2611], ["Te", "3a", 0, 0, 0.7614], ["Te", "9b", 0.1619, 0.8381, 0.5923], ["Te", "9b", 0.1685, 0.8315, 0.0964]], "relaxed_in": "r²SCAN+rVV10", "starting_structure": "an ordered model of a disordered alloy, made by putting other elements into a structure from the Materials Project or the Crystallography Open Database and relaxing it with the learned potential PET-OMat"}, "ground_state": {"method": "r²SCAN+rVV10", "program": "dft", "energy_above_hull_meV_per_atom": 30, "magnetic_order": "none"}, "notes_on_the_results": {"notes": ["No barrier is given, since with the charge of Sn as a simple ion, the saddle's supercell has no gap left, so either that isn't its charge or the supercell is too small.", "The search ran in the learned potential PET-OMat, in a supercell of 64 atoms that repeats every 12.1 Å, with the crystal's lattice held. The vacancy is made by removing Sn²⁺, against a uniform background charge.", "Energies are counted from the vacancy's lowest form, and the potential's values, with the same correction for the cell's size, are in brackets. Those values and all of the potential's other figures below come from structures that the potential relaxed and DFT didn't. The hop calculated in r²SCAN+rVV10 is one of 8.42 Å along a, with its saddle at 2.16 eV (2.23).", "For the lowest vacancy, DFT's energy is that of a structure which the potential relaxed and DFT didn't. The potential's own energies, on structures that it relaxed and DFT didn't, give 2.23 eV. Taken as they stand, DFT's give a path in the ab plane at 2.16 eV, which includes +0.05 eV for the cell's size, from structures that the potential relaxed and DFT didn't. That figure fails a check, so it may be far off, and doesn't count as a value.", "The remaining notes are on the crystal's structure and ground state.", "In r²SCAN+rVV10, a gap as narrow as this crystal's is often half the real one, or less."]}, "run_times": {"this_property": ["The learned potential PET-MAD, relaxations and nudged elastic bands for a vacancy's hops, then single points of the smaller cell in PET-OMat (63 atoms, at least 1 path, minima and saddles relaxed again with 255 atoms): 30 min on 16 vCPUs (AMD EPYC).", "The learned potential PET-OMat, relaxations and nudged elastic bands for a vacancy's hops, then single points of the smaller cell in PET-MAD (63 atoms, at least 2 paths, minima and saddles relaxed again with 255 atoms): 7.2 min on 16 vCPUs (Intel Xeon).", "The learned potential PET-OMat, finite-difference Hessian to precondition DFT's steps, 2 runs (63 atoms): 43 to 45 s each on 4 vCPUs (AMD EPYC).", "r²SCAN+rVV10 single point, 3 runs (63 atoms, 4 k-points, charged cell): 18 to 30 s each on 16 vCPUs (AMD EPYC), summing to 73 s.", "Together these used 10 vCPU-hours."]}}